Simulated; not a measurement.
{"material": "amorphous SiO₂/largely crystalline HfO₂ with an oxide layer of 75% Sc and 25% Y", "family": "dipole layers between amorphous silica and largely crystalline hafnia", "design": {"dopant": "Y", "codopant": "Sc", "share": 75}, "added_cations_1e14_per_cm2": {"Sc": 5.44, "Y": 1.81}, "method": "Learned potentials made this structure. NEP89 quenched the two films, and PET-MAD relaxed them, and then, with every mass set to 25 u, melted the middle of the stack at 5000 K, held it at 3200 K for 4.5 ps, cooled it to 1400 K in 9 ps and then to 100 K, and relaxed it. r²SCAN at 500 eV (PAW, Γ point, dipole correction) then relaxed it for up to 12 steps, towards 0.12 eV/Å. Atoms tagged 0 stayed where the potentials put them, and those tagged 2 moved as one body. The undoped stacks' and crystalline oxides' values were calculated beforehand in the DFT code, with the same PAW files. A threshold shift is the vacuum step of a blank, which is the same stack with a layer of HfO₂, less this stack's.", "check_against_measurements": "This method missed its check: for six elements, differences between mean shifts were 0.32 V off, where 0.25 was allowed and predicting no change gives 0.44. That supports a large change's direction, and not its size. The other quantities are unchecked. Measured with Sc alone, in other stacks: −0.05 V for a whole film of its oxide, with fixed charge taken out (Adachi et al., ECS Transactions 11(4), 157, 2007). Measured with Y alone, in other stacks: −0.14 V for 0.1 nm of its oxide, and −0.22 V for 0.7 nm (Zheng et al., IEEE Transactions on Electron Devices, 2022).", "limits": "There is no silicon channel, gate metal or fixed charge, and the layer was put at the interface by hand. The potentials have no explicit long-range electrostatics. PET-MAD's energies favour large dipoles more than r²SCAN's do, so it probably exaggerates differences between layers. The slab's free faces can set its gap. The melt's height is fixed by an assumed volume for each oxide, which the added thickness mostly repeats.", "note": "This is one small glass. Its step scatters from glass to glass by 0.6 to 1.2 V, depending on the layer, so only the mean of many is a prediction. A state's shares are as the DFT code divides it among the atoms, and another division would give other shares.", "zero_of_the_shifts": "The blank only adds HfO₂ to HfO₂, which should shift nothing, yet its vacuum step lies 0.26 ± 0.05 V from that of the stack with no layer, for an unknown cause. So the zero of these shifts is unsure by about that much, and those from the blank were mostly more negative than the measured ones. This layer's mean shift is negative from the blank and positive from the stack with no layer, so the calculation doesn't show which way it moves a threshold.", "threshold_shift_of_all_cells_V": {"mean": -0.136, "standard_error": 0.066, "cells": 128, "mean_from_the_stack_with_no_layer": 0.129}, "r2SCAN": {"vacuum_step_hafnia_less_silica_eV": -0.654, "slab_gap_eV": 3.697, "highest_filled_state_shares": {"Si": 0.0, "O": 0.95, "Hf": 0.05, "Sc": 0.0, "Y": 0.0}, "lowest_empty_state_shares": {"Si": 0.01, "O": 0.2, "Hf": 0.03, "Sc": 0.73, "Y": 0.02}, "threshold_shift_V": -1.141, "largest_force_left_eV_per_angstrom": 0.119, "dopants": {"Sc": {"effective_coordination_number": 4.64, "oxygen_bond_angstrom": 2.082, "share_of_its_oxygens_on_Si": 0.42, "share_of_its_oxygens_on_Hf": 0.73}, "Y": {"effective_coordination_number": 4.78, "oxygen_bond_angstrom": 2.231, "share_of_its_oxygens_on_Si": 0.8, "share_of_its_oxygens_on_Hf": 0.4}}, "Si_O_Si_bridges": 38, "oxygens_on_one_Si": 20, "O_O_bonds": 0}, "structure_from_the_learned_potentials": {"cell_angstrom": [10.5, 10.5, 29.0], "elements": "Si O O Si O O Si O O O O O O O O O O O Si Si O Si O O O O Si Si O O Si O O Si Si O Si O Si Si O O O O Si Si O O O O O O O Si Si O O O Si Si Si O O Si O O O Si O O O Si O O O O Hf O O O O Hf O O O O Hf O O O O O O Hf O Hf O O Hf O O O O Hf Hf Hf Hf Hf O Hf Hf Hf Hf O Hf Hf Hf O Hf O O O O Hf O Hf O O O O O O O O O O Hf O O Hf O Hf O O O O O Sc O Sc Y Sc O Sc Sc O Y Sc O O O O O O", "tags": "00100110100011011001000010011011101100100111100001101101110010010111010111121121111211222212122221221222112121112122112211122111221212221122211211111111111111111111", "positions_angstrom": [[9.808, 4.388, 6.163], [6.827, 3.411, 7.957], [5.865, 5.785, 15.147], [0.954, 9.727, 6.611], [6.502, 7.398, 5.615], [4.74, 6.463, 10.2], [2.911, 4.412, 9.221], [2.878, 5.903, 8.519], [8.421, 7.348, 9.993], [0.759, 0.532, 5.625], [5.803, 4.938, 6.167], [9.678, 7.114, 7.618], [4.605, 5.461, 12.676], [2.164, 9.661, 11.353], [9.866, 4.404, 7.778], [3.728, 8.545, 9.488], [9.697, 2.521, 13.788], [4.779, 7.23, 7.452], [6.358, 0.833, 6.599], [6.512, 1.443, 11.56], [8.28, 4.0, 5.769], [10.03, 7.358, 6.055], [0.396, 3.266, 5.67], [7.738, 0.859, 7.497], [3.212, 1.486, 11.78], [0.888, 8.255, 5.929], [6.811, 3.658, 6.36], [9.65, 6.652, 10.92], [1.232, 8.304, 13.519], [4.859, 0.7, 7.315], [10.431, 4.125, 9.245], [2.805, 7.225, 11.78], [3.183, 0.294, 16.217], [3.263, 0.778, 7.749], [5.892, 3.415, 9.302], [2.991, 4.63, 10.88], [3.914, 7.117, 8.795], [10.159, 9.804, 7.633], [8.214, 2.173, 17.052], [6.037, 6.415, 6.81], [4.265, 3.652, 8.776], [9.55, 3.072, 10.105], [6.4, 4.47, 10.381], [1.495, 3.678, 9.057], [3.75, 5.961, 11.406], [0.844, 1.93, 6.475], [7.196, 6.24, 7.968], [6.655, 10.052, 5.618], [10.175, 5.834, 5.489], [0.589, 1.235, 11.055], [10.414, 5.513, 10.076], [2.39, 1.992, 7.038], [0.245, 7.831, 11.116], [2.152, 0.778, 10.84], [7.415, 8.677, 6.012], [5.909, 10.423, 11.787], [8.212, 1.488, 11.778], [2.833, 0.864, 9.346], [9.21, 0.554, 8.144], [8.287, 7.394, 8.387], [9.519, 1.591, 10.762], [6.299, 2.237, 5.754], [8.869, 8.301, 5.367], [1.527, 8.269, 11.949], [10.222, 1.77, 7.675], [5.0, 10.327, 17.785], [6.026, 1.962, 10.083], [4.725, 0.804, 16.468], [7.6, 8.695, 7.654], [9.045, 0.443, 9.716], [2.43, 9.941, 7.279], [0.744, 2.385, 14.231], [6.294, 5.73, 20.062], [3.812, 4.724, 17.256], [4.582, 7.42, 18.287], [6.319, 9.114, 23.621], [5.477, 3.998, 16.196], [6.267, 3.221, 19.528], [2.821, 9.116, 23.623], [1.048, 2.565, 15.816], [0.525, 5.451, 16.024], [8.968, 9.463, 15.74], [8.972, 1.072, 16.097], [4.566, 6.711, 21.619], [8.492, 6.117, 17.831], [7.257, 2.902, 15.875], [4.564, 2.713, 23.195], [9.817, 6.675, 23.58], [1.068, 9.436, 21.81], [2.818, 3.862, 23.633], [0.713, 7.057, 18.354], [6.315, 1.42, 23.566], [2.349, 9.189, 19.278], [2.818, 0.051, 22.09], [1.06, 1.465, 21.61], [6.32, 0.051, 22.093], [4.564, 1.46, 21.609], [6.282, 5.198, 17.643], [9.819, 0.055, 22.096], [9.819, 9.118, 23.628], [9.695, 4.989, 19.92], [4.569, 9.434, 21.804], [8.068, 1.464, 21.614], [4.569, 7.967, 23.2], [0.756, 8.246, 19.882], [7.716, 4.629, 19.212], [1.065, 2.713, 23.2], [2.155, 9.903, 14.712], [6.312, 3.862, 23.623], [10.362, 5.289, 17.969], [4.58, 5.602, 18.984], [7.128, 7.027, 16.554], [8.07, 7.967, 23.2], [7.833, 8.911, 17.375], [6.316, 5.302, 22.099], [2.816, 5.302, 22.105], [2.21, 4.178, 15.938], [0.446, 9.182, 15.758], [1.068, 7.969, 23.205], [9.816, 1.423, 23.57], [2.763, 5.982, 14.767], [3.272, 1.932, 19.426], [7.494, 1.235, 18.162], [9.818, 5.305, 22.106], [8.071, 6.713, 21.618], [3.538, 8.945, 17.715], [9.812, 9.595, 19.823], [6.244, 10.479, 20.045], [8.068, 4.187, 21.813], [8.072, 9.436, 21.808], [2.912, 5.024, 19.992], [2.818, 6.674, 23.576], [1.288, 0.883, 13.835], [2.814, 1.42, 23.561], [1.067, 4.189, 21.818], [6.321, 6.672, 23.57], [4.436, 7.08, 14.407], [6.111, 2.35, 12.847], [4.563, 4.184, 21.808], [8.066, 2.716, 23.2], [9.815, 3.864, 23.632], [5.24, 1.597, 19.3], [1.352, 3.923, 17.996], [1.064, 6.716, 21.622], [3.989, 3.412, 15.015], [7.964, 10.161, 14.122], [8.896, 3.423, 17.842], [7.902, 10.022, 19.083], [8.821, 6.156, 12.17], [4.369, 9.1, 11.441], [6.743, 6.093, 11.678], [1.153, 7.153, 15.323], [4.961, 2.212, 17.236], [6.002, 9.633, 13.943], [7.978, 1.754, 14.184], [5.597, 7.834, 12.635], [3.792, 3.2, 12.892], [1.938, 3.248, 19.719], [5.614, 0.661, 15.156], [1.743, 3.54, 13.639], [8.54, 7.517, 15.312], [3.807, 9.243, 13.611], [5.688, 8.284, 15.49], [2.864, 8.17, 15.967]]}, "structure_after_r2SCAN": {"cell_angstrom": [10.5, 10.5, 29.0], "elements": "Si O O Si O O Si O O O O O O O O O O O Si Si O Si O O O O Si Si O O Si O O Si Si O Si O Si Si O O O O Si Si O O O O O O O Si Si O O O Si Si Si O O Si O O O Si O O O Si O O O O Hf O O O O Hf O O O O Hf O O O O O O Hf O Hf O O Hf O O O O Hf Hf Hf Hf Hf O Hf Hf Hf Hf O Hf Hf Hf O Hf O O O O Hf O Hf O O O O O O O O O O Hf O O Hf O Hf O O O O O Sc O Sc Y Sc O Sc Sc O Y Sc O O O O O O", "tags": "00100110100011011001000010011011101100100111100001101101110010010111010111121121111211222212122221221222112121112122112211122111221212221122211211111111111111111111", "positions_angstrom": [[9.808, 4.388, 6.163], [6.827, 3.411, 7.957], [6.055, 6.07, 14.888], [0.954, 9.727, 6.611], [6.502, 7.398, 5.615], [4.738, 6.448, 10.154], [2.919, 4.422, 9.212], [2.878, 5.903, 8.519], [8.446, 7.36, 9.986], [0.759, 0.532, 5.625], [5.803, 4.938, 6.167], [9.678, 7.114, 7.618], [4.628, 5.533, 12.625], [2.143, 9.662, 11.28], [9.866, 4.404, 7.778], [3.756, 8.561, 9.472], [9.858, 2.658, 13.565], [4.779, 7.23, 7.452], [6.358, 0.833, 6.599], [6.586, 1.545, 11.486], [8.28, 4.0, 5.769], [10.03, 7.358, 6.055], [0.396, 3.266, 5.67], [7.738, 0.859, 7.497], [3.346, 1.37, 11.732], [0.888, 8.255, 5.929], [6.811, 3.658, 6.36], [9.656, 6.654, 10.929], [1.354, 8.416, 13.524], [4.859, 0.7, 7.315], [10.46, 4.167, 9.237], [2.795, 7.239, 11.739], [3.555, 0.512, 15.881], [3.263, 0.778, 7.749], [5.889, 3.442, 9.286], [3.003, 4.645, 10.859], [3.914, 7.117, 8.795], [10.159, 9.804, 7.633], [8.516, 2.505, 16.782], [6.037, 6.415, 6.81], [4.265, 3.652, 8.776], [9.58, 3.115, 10.084], [6.379, 4.482, 10.378], [1.509, 3.685, 9.034], [3.75, 5.996, 11.372], [0.844, 1.93, 6.475], [7.196, 6.24, 7.968], [6.655, 10.052, 5.618], [10.175, 5.834, 5.489], [0.657, 1.302, 11.011], [10.453, 5.562, 10.047], [2.39, 1.992, 7.038], [0.222, 7.839, 11.195], [2.189, 0.771, 10.82], [7.415, 8.677, 6.012], [6.039, 10.525, 11.765], [8.266, 1.573, 11.727], [2.857, 0.878, 9.328], [9.21, 0.554, 8.144], [8.287, 7.394, 8.387], [9.586, 1.642, 10.738], [6.299, 2.237, 5.754], [8.869, 8.301, 5.367], [1.546, 8.294, 11.948], [10.222, 1.77, 7.675], [5.393, 10.621, 17.498], [6.054, 1.969, 10.005], [5.064, 1.052, 16.166], [7.6, 8.695, 7.654], [9.09, 0.472, 9.72], [2.43, 9.941, 7.279], [0.885, 2.543, 14.067], [6.781, 6.125, 19.709], [4.172, 4.923, 16.989], [5.311, 7.463, 17.859], [6.742, 9.591, 23.264], [5.749, 4.254, 15.839], [6.222, 3.757, 19.169], [3.244, 9.594, 23.266], [1.212, 2.744, 15.642], [0.686, 5.581, 15.731], [9.188, 9.65, 15.599], [9.167, 1.276, 15.916], [4.988, 7.188, 21.262], [8.782, 6.44, 17.714], [7.55, 3.171, 15.592], [4.987, 3.19, 22.838], [10.24, 7.152, 23.223], [1.49, 9.913, 21.453], [3.24, 4.339, 23.276], [1.0, 7.377, 17.88], [6.738, 1.897, 23.209], [2.911, 9.249, 18.841], [3.241, 0.528, 21.733], [1.483, 1.942, 21.253], [6.742, 0.528, 21.736], [4.986, 1.938, 21.252], [6.737, 5.302, 17.285], [10.242, 0.532, 21.739], [10.242, 9.596, 23.271], [10.112, 5.251, 19.631], [4.991, 9.911, 21.447], [8.491, 1.941, 21.257], [4.992, 8.444, 22.843], [1.197, 8.582, 19.436], [8.094, 4.885, 18.96], [1.488, 3.19, 22.843], [2.32, 10.086, 14.609], [6.735, 4.339, 23.266], [10.642, 5.539, 17.669], [5.049, 5.586, 18.734], [7.262, 7.269, 16.542], [8.493, 8.444, 22.844], [8.08, 9.227, 17.27], [6.739, 5.779, 21.742], [3.239, 5.78, 21.748], [2.444, 4.332, 15.72], [0.667, 9.411, 15.711], [1.491, 8.446, 22.848], [10.238, 1.9, 23.214], [2.934, 6.154, 14.703], [3.53, 2.157, 19.155], [7.796, 1.742, 18.018], [10.24, 5.782, 21.749], [8.494, 7.19, 21.261], [4.224, 9.009, 17.357], [10.292, 9.982, 19.437], [6.612, 10.884, 19.726], [8.491, 4.664, 21.456], [8.495, 9.913, 21.451], [3.282, 5.339, 19.661], [3.241, 7.151, 23.219], [1.417, 1.025, 13.707], [3.236, 1.897, 23.204], [1.49, 4.666, 21.461], [6.744, 7.149, 23.214], [4.525, 7.313, 14.292], [6.188, 2.54, 12.692], [4.986, 4.662, 21.451], [8.489, 3.193, 22.843], [10.238, 4.341, 23.275], [5.508, 1.926, 18.967], [1.686, 4.217, 17.744], [1.486, 7.193, 21.265], [4.19, 3.54, 14.788], [8.219, 10.292, 13.939], [9.268, 3.766, 17.492], [8.308, 10.438, 18.855], [8.826, 6.1, 12.147], [4.42, 9.261, 11.407], [6.746, 6.078, 11.733], [1.366, 7.37, 15.393], [5.269, 2.468, 16.914], [6.306, 9.715, 13.779], [8.133, 1.879, 14.014], [5.705, 7.946, 12.515], [3.916, 3.217, 12.715], [2.239, 3.554, 19.487], [5.996, 0.874, 14.879], [1.899, 3.67, 13.45], [8.606, 7.785, 15.195], [3.919, 9.349, 13.441], [5.758, 8.563, 15.438], [3.145, 8.356, 15.803]]}, "run_times": ["melt and quench of 2 cells with the learned potential PET-MAD, 64 runs (164 atoms): 3,015 to 5,520 s each on 4 vCPUs (AMD EPYC, Intel Xeon).", "r²SCAN relaxation, 128 runs (164 atoms): 101 to 997 s each on 16 vCPUs (AMD EPYC, Intel Xeon).", "HSE06 single point, 4 runs (164 atoms): 421 to 898 s each on 16 vCPUs (AMD EPYC, Intel Xeon)."]}